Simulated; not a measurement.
{"formula": "NaGe(CO3)(PO4)", "space_group": "P2_1/m", "property": "refractive index and optical absorption", "method": {"name": "r²SCAN by independent particles, moved to HSE06's gap, without excitons, local fields, phonons or spin–orbit coupling", "program": "dft", "known_error": "In our tests on 54 crystals with direct gaps over 1.2 eV, it missed the refractive index measured below the gap by 3% on average, while Abbe numbers were about a quarter too high, and absorption near the edge was often only half the measured."}, "notes": ["Local fields, which are strong in a molecule or a molecular ion, would lower the index most along its bonds, and can halve the birefringence, though they hardly changed a carbonate's.", "The onsets share the error of HSE06's gap. In our tests on 19 crystals other than halides to which it gave over 6 eV, HSE06 missed the measured gap, mostly an edge of absorption, by 0.65 eV on average, and was usually too narrow.", "The remaining notes are on the crystal's structure and ground state.", "The gap in r²SCAN is typically 20 to 30% too narrow, by our tests."], "values": {"refractive_index_at_long_wavelengths": 1.58, "electronic_permittivity": 2.51, "refractive_index_at_589_nm": 1.59, "refractive_index_at_589_nm_by_polarisation": {"along b": 1.54, "at 9° from a": 1.59, "nearly perpendicular to the ab plane": 1.65}, "birefringence_at_long_wavelengths": 0.106, "birefringence_at_589_nm": 0.11, "abbe_number": 71, "onset_of_direct_absorption_at_1_per_μm_eV": 6.88, "onset_above_band_gap_eV": 0.5, "onset_of_direct_absorption_at_10_per_μm_eV": 7.82, "direct_absorption_at_589_nm_per_μm": 0, "efficiency_of_an_ideal_solar_cell_0.5_μm_thick_by_direct_absorption_percent": 0.0}, "structure": {"cell": {"a": 4.893, "b": 6.144, "c": 8.885, "beta": 92.16}, "sites": [["Na", "2e", 0.0586, 0.25, 0.3847], ["Ge", "2e", 0.7597, 0.25, 0.8386], ["C", "2e", 0.6116, 0.25, 0.584], ["P", "2e", 0.2836, 0.25, 0.0662], ["O", "2e", 0.1051, 0.25, 0.9225], ["O", "2e", 0.4547, 0.25, 0.7001], ["O", "2e", 0.5367, 0.25, 0.4504], ["O", "2e", 0.584, 0.25, 0.0197], ["O", "2e", 0.8745, 0.25, 0.6309], ["O", "4f", 0.2266, 0.0561, 0.169]], "relaxed_in": "r²SCAN", "starting_structure": "a calculated one from the Alexandria database"}, "ground_state": {"method": "r²SCAN", "program": "dft", "energy_above_hull_meV_per_atom": 28, "magnetic_order": "none"}, "notes_on_the_results": {"notes": ["Every transition is moved up by 1.24 eV, which makes the least direct gap 6.44 eV, as in HSE06. The band gap in HSE06 is 6.38 eV, and without phonons nothing is absorbed between the two.", "The transition across r²SCAN's least direct gap, at Γ, is forbidden or nearly so: its Kane energy 2|p|²/m is under 0.01 eV. The first transition at that point whose mean Kane energy is 1 eV or more lies 1.66 eV higher.", "Direct absorption that is under 1 per μm, but can still matter in a thick piece, begins at the least direct gap of 6.44 eV.", "Some polarisation reaches 1 per μm at 6.81 eV, and at 7.32 eV all of them do, a spread of 0.50 eV. The first polarisation lies along b and the last along c, 90° apart.", "Up to 13 eV, the mean ε₂, smoothed by 0.1 eV, has a peak of 3.5 at 9.2 eV.", "The remaining notes are on the crystal's structure and ground state.", "The crystal's relaxation began in space group P2_1 with 22 atoms in the primitive cell, and ended within 0.03 Å of the higher symmetry of space group P2_1/m."]}, "run_times": {"this_property": ["HSE06 single point with band energies (22 atoms, 24 k-points, bands at 6 k-points): 31 s on 16 vCPUs (Intel Xeon).", "r²SCAN single point with independent-particle optics (22 atoms, 72 k-points, 36-point k-mesh for the optics, 135 bands, k·p interpolation between the k-points): 3.0 min on 4 vCPUs (Intel Xeon).", "r²SCAN single point with independent-particle optics (22 atoms, 72 k-points, 1 k-point for the optics, 40 empty bands): 99 s on 4 vCPUs (Intel Xeon).", "Together these used 27 vCPU-minutes."]}}